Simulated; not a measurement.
{"formula": "C10H13NO5", "space_group": "P-1", "property": "relaxed structure and formation energy", "method": {"name": "r²SCAN+rVV10", "program": "dft", "known_error": "On molecular and organic crystals with hydrogen in our tests, none with a Hubbard U, it put 14 formation energies 0.1 eV per atom below their measured enthalpies, and made volumes 5% too small, on average. Its competing phases and elements may have used any of our builds. Put on one zero, their energies agreed within 0.13 meV per atom in nine of ten, but about one magnetic run in fifty ended in another state."}, "notes": ["The hull is built from a list of measured and predicted phases of these elements, in the same method. Most of those were relaxed by a learned potential and then loosely by DFT, which in a few left the potential's cell as it was.", "The formation energy leaves out zero-point energy, which matters with so much hydrogen, and in our tests those of compounds rich in N–H bonds lay 0.06 to 0.19 eV per atom below their measured enthalpies.", "The cohesive energy is relative to free atoms, and not to free molecules.", "An organic compound can lie far above the hull and still keep, since its bonds change only over high barriers.", "The groups are judged by their atoms' distances, and leave out bonds to metals.", "A label such as C1 counts that element's sites, in the structure's order.", "The formation energy is relative to graphite, H₂ molecules, O₂ molecules and N₂ molecules.", "Our list of phases has no other structure of this formula, so none was compared.", "In a crystal of molecules, the gap in r²SCAN+rVV10 was typically 35 to 45% narrower than by G₀W₀ in our tests."], "values": {"formation_energy_eV_per_atom": -0.452, "energy_above_hull_meV_per_atom": 152, "cohesive_energy_eV_per_atom": 4.81, "band_gap_eV": 4.66, "gap_is_direct": false, "least_direct_gap_eV": 4.74, "density_g_per_cm3": 1.52, "volume_Å3_per_atom": 8.59, "magnetic_order": "none", "covalent_groups_of_non_metals_per_formula_unit": {"C6H8N": 1, "C4H5O5": 1}, "dimensions_of_bonding": 0, "is_polar": false, "nearest_neighbours_Å": {"H–O": 0.98, "H–N": 1.04, "C–H": 1.08, "C–O": 1.22, "C–C": 1.38}, "neighbours": {"C1, C3, C4, C7 and C8": "1 H at 1.08 to 1.09 Å and 2 C at 1.38 to 1.39 Å (C–C–C 119 to 120°)", "C2": "2 C at 1.38 and 1.39 Å and 1 N at 1.46 Å", "C5 and C10": "2 O at 1.22 to 1.32 Å (123 to 126° apart) and 1 C at 1.50 to 1.53 Å", "C6": "2 H at 1.09 Å (110° apart) and 2 C at 1.50 and 1.53 Å (C–C–C 110°)", "C9": "1 H at 1.10 Å, 1 O at 1.41 Å and 2 C at 1.53 Å", "H1 and H5": "1 N at 1.04 Å, facing 1 O at 1.75 to 1.82 Å (N–H···O 152 to 172°)", "H2, H3, H4, H6, H10, H11, H12 and H13": "1 C at 1.08 to 1.10 Å", "H7": "1 N at 1.05 Å, facing 1 O at 1.73 Å (N–H···O 162°)", "H8": "1 O at 1.03 Å, facing 1 O at 1.53 Å (O–H···O 178°)", "H9": "1 O at 0.98 Å, facing 1 O at 2.03 Å (O–H···O 117°)", "O1, O2 and O4": "1 C at 1.22 to 1.27 Å", "O3 and O5": "1 H at 0.98 to 1.03 Å and 1 C at 1.32 to 1.41 Å", "N": "3 H (2 at 1.04 and 1 at 1.05 Å) and 1 C at 1.46 Å"}, "lowest_mixture_of_other_formulas": [{"formula": "H2O", "space_group": "R-3", "share_of_atoms": 0.414, "formation_energy_eV_per_atom": -1.067, "structure_is_from": "the Materials Project"}, {"formula": "C", "share_of_atoms": 0.345}, {"formula": "NH3·H2O", "space_group": "Pbca", "share_of_atoms": 0.241, "formation_energy_eV_per_atom": -0.675}], "energy_above_that_mixture_meV_per_atom": 152}, "structure": {"cell": {"a": 5.945, "b": 7.52, "c": 12.093, "alpha": 90.93, "beta": 102.31, "gamma": 108.78}, "sites": [["C", "2i", -0.0151, 0.2741, 0.0672], ["C", "2i", 0.1137, 0.7785, 0.1668], ["C", "2i", 0.1268, 0.2896, 0.8941], ["C", "2i", 0.1753, 0.3162, 0.012], ["C", "2i", 0.1931, 0.8905, 0.6145], ["C", "2i", 0.214, 0.7024, 0.5855], ["C", "2i", 0.2554, 0.7963, -0.0045], ["C", "2i", 0.3066, 0.8231, 0.1133], ["C", "2i", 0.3953, 0.658, 0.6817], ["C", "2i", 0.434, 0.4748, 0.6484], ["H", "2i", 0.0109, 0.765, 0.3207], ["H", "2i", 0.0221, 0.2941, 0.1589], ["H", "2i", 0.0345, 0.5963, 0.5762], ["H", "2i", 0.2757, 0.7019, 0.5069], ["H", "2i", 0.2681, 0.9441, 0.3179], ["H", "2i", 0.2736, 0.3199, 0.8498], ["H", "2i", 0.2676, 0.7162, 0.3238], ["H", "2i", 0.269, 0.1466, 0.5775], ["H", "2i", 0.2538, 0.2378, 0.3063], ["H", "2i", 0.3629, 0.3702, 0.0606], ["H", "2i", 0.4043, 0.8318, 0.9524], ["H", "2i", 0.3175, 0.6374, 0.7572], ["H", "2i", 0.4934, 0.8806, 0.1631], ["O", "2i", 0.1059, 0.9192, 0.6933], ["O", "2i", 0.2451, 0.3294, 0.6218], ["O", "2i", 0.2823, 0.0217, 0.5495], ["O", "2i", 0.3527, 0.5184, 0.3502], ["O", "2i", 0.3812, 0.1913, 0.2917], ["N", "2i", 0.1691, 0.8039, 0.2905]], "relaxed_in": "r²SCAN+rVV10", "before_relaxation": {"source": "a measured one from the Crystallography Open Database", "space_group": "P-1", "cell": {"a": 6.18, "b": 7.545, "c": 12.425, "alpha": 91.23, "beta": 102.27, "gamma": 108.8}, "sites": [["C", "2i", 0.0033, 0.2635, 0.0562], ["C", "2i", 0.1044, 0.7854, 0.171], ["C", "2i", 0.1272, 0.2771, 0.8858], ["C", "2i", 0.1777, 0.3021, 0.0002], ["C", "2i", 0.1976, 0.8806, 0.626], ["C", "2i", 0.2124, 0.6907, 0.5946], ["C", "2i", 0.2228, 0.7992, 0.0016], ["C", "2i", 0.2796, 0.8256, 0.1162], ["C", "2i", 0.41, 0.6505, 0.6726], ["C", "2i", 0.4287, 0.4612, 0.6421], ["H", "2i", 0.0325, 0.7777, 0.3154], ["H", "2i", 0.0394, 0.28, 0.1331], ["H", "2i", 0.065, 0.5935, 0.5953], ["H", "2i", 0.2362, 0.6872, 0.52], ["H", "2i", 0.2453, 0.9318, 0.3134], ["H", "2i", 0.2472, 0.302, 0.8482], ["H", "2i", 0.2498, 0.7406, 0.3171], ["H", "2i", 0.269, 0.1032, 0.5787], ["H", "2i", 0.2752, 0.2464, 0.3068], ["H", "2i", 0.3337, 0.3461, 0.0396], ["H", "2i", 0.3426, 0.8252, 0.9638], ["H", "2i", 0.3643, 0.6386, 0.7437], ["H", "2i", 0.4359, 0.8702, 0.1551], ["O", "2i", 0.115, 0.9151, 0.6996], ["O", "2i", 0.2422, 0.3225, 0.6158], ["O", "2i", 0.2775, 0.0012, 0.56], ["O", "2i", 0.3701, 0.5419, 0.3468], ["O", "2i", 0.3827, 0.205, 0.3069], ["N", "2i", 0.1637, 0.8114, 0.2908]]}}, "measured": ["The calculation began from the structure of COD 2013627 (Acta Crystallographica C, 2003, doi:10.1107/S0108270103023837)."], "notes_on_the_results": {"notes": ["DFT reaches this structure both by itself and after a learned potential has taken the relaxation's first steps. No distortion of lower symmetry was looked for, except any that an order of spins or orbitals brings, so the crystal may be unstable against one.", "Its volume ends 7% smaller than in the measured structure from which it began. The calculation leaves out thermal and zero-point expansion.", "The strongest bonds, judged by their lengths, form separate C₆H₈N and C₄H₅O₅ groups, and the shortest contact between those is H–O at 1.53 Å. That joins two of one kind of part, and not parts of different kinds. Between atoms other than H it is O–O at 2.55 Å.", "No moments survive from a start with parallel spins.", "The band gap is indirect, from the zone-boundary point k = (0.5, 0, −0.5) to the zone-boundary point k = (0, 0, 0.5). The least direct gap lies at the zone-boundary point k = (0.5, 0, −0.5). Here k is in the reciprocal axes of the conventional cell."]}, "run_times": {"relaxation_and_ground_state": ["The learned potential PET-MAD, first guess at the structure, which DFT may not use (58 atoms): 23 s on 4 vCPUs (Intel Xeon).", "r²SCAN+rVV10 single point, 2 runs (58 atoms, 18 k-points, spin-polarised): 19 to 21 s each on 16 vCPUs (Intel Xeon).", "r²SCAN+rVV10 relaxation, 3 runs (58 atoms): from 33 s (12 k-points, 14 steps) to 53 s (18 k-points, 16 steps) on 16 vCPUs (Intel Xeon), summing to 2.1 min.", "r²SCAN+rVV10 single point with band energies, 2 runs (58 atoms, 24 k-points): 20 s (bands at 59 k-points) and 43 s (bands at 113 k-points) on 16 vCPUs (Intel Xeon).", "Together these used 63 vCPU-minutes."]}}